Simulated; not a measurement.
{"film": "amorphous In–Ga oxide (In:Ga = 1:5)", "defect": "an oxygen vacancy", "method": "Plane-wave PAW DFT in VASP 6.6.1, with the potentials In_d, Ga_d_GW, Zn, O and H, at 450 eV, in a periodic amorphous cell of about 72 metal atoms, made self-consistent at the one k-point (¼, ¼, ¼). Each run begins with a rough one in PBEsol, which in a charged cell gives a BRMIX warning, as it starts from neutral atoms. Every run is a single point at a structure that r²SCAN relaxed in our DFT code, in a cell that a learned potential had quenched. A defect's structure is a minimum from a search about one site. It needn't be the lowest there, nor its charge the stable one. The cell has one defect for about 100 O, and a uniform background cancels any charge. Its O are matched to the perfect film's by the least movement, which also names any vacant site, and a distance from the defect is from the nearest of that site and its H. r²SCAN and LAK are meta-GGAs, and HSE06 is a screened hybrid. A quadrupole coupling, as NMR sees it, is C_Q = eQV_zz/h, where V_zz is the largest principal value in size of the electric field gradient at the nucleus, with the atoms at rest and no spin. η is that tensor's asymmetry, from 0 to 1, and near 1 the sign of C_Q means little. Q is 2.85783 for ²H, −25.58 for ¹⁷O, 772 for ¹¹⁵In, 107 for ⁷¹Ga and 122 for ⁶⁷Zn, in mb (Pyykkö, Mol. Phys. 116, 1328, 2018), the last good to 8%. The cores are frozen, so their polarisation is left out. The atoms described are any H, any hydroxyl's O, the nearest metal to any H on metal and, where electrons are trapped, the nearby metal or pair of metals whose spheres gain most s electrons in r²SCAN. Beside an H, those must also match the metals that hold the electrons in our DFT code. If that leaves no O or no metal, the most changed one is added, which is that within 4 Å whose 1s level the defect moves most, up or down. In, Ga and Zn count as bonded to O within 2.65, 2.35 and 2.5 Å, and to H within 2.45, 2.2 and 2.25, and H to O within 1.3.", "film's_making": "The film is modelled by 8 cubic, periodic and stoichiometric cells of 180 atoms, with no surface and no hydrogen of their own. A learned potential cooled each from a melt, at 10 K/ps from 1,900 to 700 K, at no pressure. r²SCAN relaxed the cells to zero pressure, though a cube keeps a shear stress of about 1 GPa, and aged them: it put a vacancy (neutral, and +2) or a proton at each O, or a hydride beside each metal atom, relaxed, undid that and relaxed again, and kept any form that was over 0.04 eV lower with no O–O or metal–metal bond. A wider search can still find lower ones. A sputtered or ALD film isn't made so, and its structure may differ.", "known_errors": "Against PySCF's r²SCAN with all electrons in 11 small molecules, the gradients at In, Ga and Zn were on average 10 to 12% too small with the usual potentials, and 2 to 4% with semicore ones, which free the next s and p shells. With either they were about 4% too small at O, and 3% too large at H. In four cells of amorphous InGaZnO₄, semicore potentials raised In's by 10%, Ga's by 9% and Zn's by 4%. No value here is corrected for that. In five defects' cells with the usual potentials, a cutoff of 600 eV or four k-points moved an element's in r²SCAN by under 1% on average. No larger cell was tried, and no second code has repeated a film.", "lab_check": "Against seven measured couplings of Zn, Ga and O in crystalline oxides and hydroxides, r²SCAN's median miss was 20%, which misses our bar of 15%, LAK's 20% and HSE06's 18%. r²SCAN's were 20 to 26% too small at three Ga, 43% at the one Zn, and up to 17% too large at three O. With semicore potentials, which we tried afterwards, its median miss was 18%. We found none at In or H, or in a film.", "series": "Quadrupole couplings: oxygen vacancies in amorphous In–Ga oxide (In:Ga = 1:5)", "cell": {"name": "cell 5, site 128", "atoms_with_no_defect": "In12 Ga60 O108", "side_Å": 12.96, "film's_density_g/cm³": 5.5}, "charge": "+2", "metals_about_the_vacant_site_in_the_perfect_film": "InGa2", "atoms_within_4_Å_of_the_defect_or_described_below,_by_their_numbers_in_this_cell,_xyz_in_Å": "the vacant site: 0.00 0.00 0.00; O 151: 0.12 0.84 1.62; Ga 26: 1.61 0.80 0.55; O 88: 1.09 1.36 -1.14; In 2: -1.69 -0.17 1.37; Ga 66: -0.75 1.53 -1.50; O 120: -2.07 1.15 -0.26; O 150: 0.65 -2.67 0.05; O 160: 2.73 -0.60 0.00; O 132: -1.05 0.33 -2.85; O 122: -0.64 -1.55 2.58; Ga 44: 0.25 -2.68 -1.76; O 147: -1.52 -2.19 -1.81; Ga 17: 2.32 -2.24 0.69; O 140: -2.69 -2.10 0.78; O 74: 2.61 1.31 1.98; O 169: 1.20 -1.60 -2.91; In 0: -0.93 -3.26 1.36; Ga 25: 2.26 1.29 -2.64; Ga 22: -2.56 -0.82 -2.67; O 83: -0.78 3.39 -1.62; O 73: 2.40 -1.77 2.47; In 3: 1.01 0.92 3.63; O 171: 1.01 3.76 0.86", "nuclei": [{"nucleus": "¹⁷O of atom 120", "is": "the most changed O within 4 Å", "neighbours_(and_how_many_O_each_metal_has)": "Ga at 1.85 Å (4 O), Ga at 1.89 Å (4 O), In at 2.13 Å (5 O)", "from_the_defect_Å": 2.38, "in_the_perfect_film": "Ga at 1.83 Å (4 O), Ga at 1.90 Å (5 O), In at 2.11 Å (6 O)", "moved_from_there_Å": 0.19, "in_the_perfect_film_in_r²SCAN": {"C_Q_MHz": 4.93, "η": 0.4}, "C_Q_MHz": {"r²SCAN": 6.61, "LAK": 6.22, "HSE06": 6.82}, "η": {"r²SCAN": 0.2, "LAK": 0.21, "HSE06": 0.19}}, {"nucleus": "⁷¹Ga of atom 66", "is": "the most changed metal within 4 Å", "neighbours": "O at 1.84, 1.85, 1.86 and 1.88 Å; nearest metal Ga at 3.16 Å", "from_the_defect_Å": 2.27, "in_the_perfect_film": "O at 1.87, 1.90, 1.94, 1.94 and 2.08 Å; nearest metal Ga at 2.86 Å", "moved_from_there_Å": 0.33, "in_the_perfect_film_in_r²SCAN": {"C_Q_MHz": 5.2, "η": 0.92}, "C_Q_MHz": {"r²SCAN": 20.3, "LAK": 20.2, "HSE06": 20.9}, "η": {"r²SCAN": 0.48, "LAK": 0.48, "HSE06": 0.47}}], "other_atoms_within_4_Å": {"columns": "the atom (and its neighbours), its distance from the defect in Å, C_Q in MHz in the perfect film in r²SCAN, the same here in r²SCAN, LAK and HSE06, and η here in r²SCAN", "rows": ["O 151 (In2Ga, was In2Ga2) 1.83 2.45 4.74 4.39 4.96 0.49", "Ga 26 (4 O) 1.88 -17.6 32.6 32.6 33.6 0.23", "O 88 (Ga3) 2.08 3.97 5.99 5.64 6.19 0.07", "In 2 (5 O, was 6 O) 2.18 395 -138 -135 -146 0.87", "O 150 (InGa2) 2.75 6.45 5.49 5.03 5.78 0.32", "O 160 (InGa2) 2.79 5.10 5.97 5.62 6.16 0.39", "O 132 (Ga3) 3.06 5.60 5.44 5.06 5.67 0.72", "O 122 (In2Ga) 3.08 3.72 4.71 4.47 4.84 0.72", "Ga 44 (4 O) 3.22 9.0 -7.7 -7.7 -8.0 0.27", "O 147 (Ga3) 3.23 4.83 4.58 4.27 4.80 0.59", "Ga 17 (4 O) 3.30 10.6 11.4 11.4 11.7 0.53", "O 140 (In2Ga2) 3.50 2.74 2.95 2.83 2.98 0.28", "O 74 (In2Ga2) 3.53 -2.89 3.25 3.13 3.30 0.53", "O 169 (InGa2) 3.53 5.72 5.75 5.36 5.95 0.47", "In 0 (5 O) 3.66 137 212 211 222 0.17", "Ga 25 (4 O) 3.71 -20.3 -22.1 -22.3 -23.1 0.47", "Ga 22 (5 O) 3.79 16.8 15.4 15.4 15.9 0.30", "O 83 (Ga3) 3.83 6.69 6.66 6.25 6.87 0.23", "O 73 (InGa2) 3.88 5.77 5.36 5.03 5.57 0.38", "In 3 (5 O) 3.88 316 199 196 211 0.97", "O 171 (Ga2, was InGa2) 3.98 5.10 -5.69 -5.33 -5.91 0.39"]}, "run_times": ["r²SCAN ground state, with core levels and field gradients, in VASP, 2 runs (179 to 180 atoms): 602 to 736 s each on 16 vCPUs (AMD EPYC, Intel Xeon).", "LAK ground state, with core levels and field gradients, in VASP (179 atoms): 856 s on 16 vCPUs (AMD EPYC).", "HSE06 ground state, with core levels and field gradients, in VASP (179 atoms): 2,811 s on 16 vCPUs (Intel Xeon)."]}